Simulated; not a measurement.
{"formula": "Rb3AuO", "space_group": "Pm-3m", "property": "electric field gradients and quadrupole couplings", "method": {"name": "r²SCAN+rVV10", "program": "dft", "known_error": "In our tests on 74 crystals, 83 quadrupole couplings of various elements lay typically 10% from the measured ones, and within 25% four times in five, though small ones can be far off."}, "notes": ["The gradients are for atoms at rest. Vzz is the tensor's principal value of largest size. A coupling is the size of eQVzz/h, for the isotope's tabulated quadrupole moment Q (Stone, IAEA, INDC(NDS)-0833, 2021).", "Spin–orbit coupling is left out, which can move the gradients at and beside Au. In our tests it moved some heavy elements' by next to nothing, and Bi's in Bi₂Se₃ by over half.", "The remaining notes are on the crystal's structure and ground state.", "A real form can lie above another if it is made at high pressure or temperature. DFT can also misrank two forms, as r²SCAN puts rutile above anatase, and hcp Co above bcc.", "The ground state's two gaps alone don't show whether spin–orbit coupling has inverted the bands."], "caution": "The crystal's structure or ground state is in some doubt; see the notes after the results.", "values": {"sites": {"Rb": {"Vzz_1e21_V_per_m2": -19.9, "asymmetry": 0.0, "Vzz_axis": "along ⟨100⟩ (towards a neighbouring O)", "isotope": "87Rb", "quadrupole_coupling_size_MHz": 64.4, "highest_NQR_line_MHz": 32.2}, "Au": {"Vzz_1e21_V_per_m2": 0.0}, "O": {"Vzz_1e21_V_per_m2": 0.0}}}, "structure": {"cell": {"a": 5.45}, "sites": [["Rb", "3c", 0, 0.5, 0.5], ["Au", "1a", 0, 0, 0], ["O", "1b", 0.5, 0.5, 0.5]], "relaxed_in": "r²SCAN+rVV10", "starting_structure": "a measured one from the Crystallography Open Database"}, "ground_state": {"method": "r²SCAN+rVV10", "program": "dft", "energy_above_hull_meV_per_atom": 35, "magnetic_order": "none"}, "notes_on_the_results": {"notes": ["Among the atoms of Rb, Vzz lies along 3 different directions.", "The remaining notes are on the crystal's structure and ground state.", "Another structure of this formula, one built by analogy with a form of Rb₃OCl, in space group Pnma, lies 27 meV per atom below the crystal.", "In r²SCAN+rVV10, a gap as narrow as this crystal's is often half the real one, or less."]}, "run_times": {"this_property": ["r²SCAN+rVV10 single point with electric field gradients (5 atoms, 256 k-points): 7 s on 4 vCPUs (AMD EPYC)."]}}